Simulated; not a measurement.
{"formula": "C14H10N6O4Zn", "space_group": "Cc", "property": "electric field gradients and quadrupole couplings", "method": {"name": "r²SCAN+rVV10", "program": "dft", "known_error": "In our tests on 74 crystals, 83 quadrupole couplings of various elements lay typically 10% from the measured ones, and within 25% four times in five, though small ones can be far off."}, "notes": ["The gradients are for atoms at rest. Vzz is the tensor's principal value of largest size. A coupling is the size of eQVzz/h, for the isotope's tabulated quadrupole moment Q (Stone, IAEA, INDC(NDS)-0833, 2021). A site's number counts its element's sites in the structure's order.", "Our tests had no ²H, and no ¹⁴N in a molecule. Where water or a CH₃, NH₃ or NH₄ group turns, a measured coupling is an average, and can be far smaller.", "The remaining notes are on the crystal's structure and ground state.", "The gap in r²SCAN+rVV10 is typically 20 to 30% too narrow, by our tests."], "caution": "Some of these results are doubtful; see the notes after them.", "structure": {"cell": {"a": 14.272, "b": 12.261, "c": 9.105, "beta": 108.39}, "sites": [["Zn", "4a", 0.0001, 0.1264, 0.0019], ["C", "4a", 0.0033, 0.3973, 0.1911], ["C", "4a", 0.0413, 0.0408, 0.3085], ["C", "4a", 0.0851, 0.2485, 0.6831], ["C", "4a", 0.1258, 0.3015, 0.5843], ["C", "4a", 0.1334, 0.2615, 0.8417], ["C", "4a", 0.2112, 0.3667, 0.6391], ["C", "4a", 0.2196, 0.3249, 0.8956], ["C", "4a", 0.26, 0.3797, 0.7952], ["C", "4a", 0.3184, 0.0126, 0.0885], ["C", "4a", 0.3298, 0.0911, 0.5327], ["C", "4a", 0.4012, 0.056, 0.1959], ["C", "4a", 0.4199, 0.1479, 0.5828], ["C", "4a", 0.4483, 0.4806, 0.2059], ["C", "4a", 0.4919, 0.0007, 0.7468], ["O", "4a", 0.0756, 0.0128, 0.4466], ["O", "4a", 0.0754, 0.1144, 0.2424], ["O", "4a", 0.4111, 0.4883, 0.5696], ["O", "4a", 0.4166, 0.403, 0.2681], ["N", "4a", 0.1126, 0.2233, 0.9697], ["N", "4a", 0.1799, 0.2578, 0.0943], ["N", "4a", 0.2443, 0.3185, 0.0527], ["N", "4a", 0.2689, 0.1593, 0.4273], ["N", "4a", 0.3151, 0.2504, 0.4124], ["N", "4a", 0.4058, 0.2452, 0.5052], ["H", "4a", 0.0186, 0.2006, 0.6398], ["H", "4a", 0.0542, 0.4624, 0.8315], ["H", "4a", 0.0731, 0.3543, 0.2269], ["H", "4a", 0.0906, 0.2931, 0.4608], ["H", "4a", 0.1964, 0.1481, 0.3586], ["H", "4a", 0.2401, 0.4069, 0.5563], ["H", "4a", 0.2483, 0.0549, 0.0505], ["H", "4a", 0.3046, 0.3505, 0.1377], ["H", "4a", 0.3245, 0.4308, 0.8394], ["H", "4a", 0.3969, 0.1367, 0.2421]], "relaxed_in": "r²SCAN+rVV10", "starting_structure": "a measured one from the Crystallography Open Database"}, "values": {"sites": {"Zn": {"Vzz_1e21_V_per_m2": 2.4, "asymmetry": 0.3, "isotope": "67Zn", "quadrupole_coupling_size_MHz": 7.09, "highest_NQR_line_MHz": 2.09}, "C1": {"Vzz_1e21_V_per_m2": 2.58, "asymmetry": 0.35}, "C2": {"Vzz_1e21_V_per_m2": 3.65, "asymmetry": 0.27}, "C3": {"Vzz_1e21_V_per_m2": 2.57, "asymmetry": 0.39}, "C4": {"Vzz_1e21_V_per_m2": 2.93, "asymmetry": 0.08}, "C5": {"Vzz_1e21_V_per_m2": -2.22, "asymmetry": 0.28}, "C6": {"Vzz_1e21_V_per_m2": 3.17, "asymmetry": 0.08}, "C7": {"Vzz_1e21_V_per_m2": -2.68, "asymmetry": 0.09}, "C8": {"Vzz_1e21_V_per_m2": 2.51, "asymmetry": 0.55}, "C9": {"Vzz_1e21_V_per_m2": 2.43, "asymmetry": 0.49}, "C10": {"Vzz_1e21_V_per_m2": -2.63, "asymmetry": 0.11}, "C11": {"Vzz_1e21_V_per_m2": 2.93, "asymmetry": 0.07}, "C12": {"Vzz_1e21_V_per_m2": -2.23, "asymmetry": 0.34}, "C13": {"Vzz_1e21_V_per_m2": 3.76, "asymmetry": 0.31}, "C14": {"Vzz_1e21_V_per_m2": 2.84, "asymmetry": 0.1}, "O1": {"Vzz_1e21_V_per_m2": -12.0, "asymmetry": 0.42, "isotope": "17O", "quadrupole_coupling_size_MHz": 7.46, "highest_NQR_line_MHz": 2.17}, "O2": {"Vzz_1e21_V_per_m2": -10.1, "asymmetry": 0.83, "isotope": "17O", "quadrupole_coupling_size_MHz": 6.24, "highest_NQR_line_MHz": 1.7}, "O3": {"Vzz_1e21_V_per_m2": -11.7, "asymmetry": 0.46, "isotope": "17O", "quadrupole_coupling_size_MHz": 7.27, "highest_NQR_line_MHz": 2.1}, "O4": {"Vzz_1e21_V_per_m2": -10.1, "asymmetry": 0.81, "isotope": "17O", "quadrupole_coupling_size_MHz": 6.23, "highest_NQR_line_MHz": 1.7}, "N1": {"Vzz_1e21_V_per_m2": -6.22, "asymmetry": 0.82, "Vzz_axis": "at 66° to its shortest bond (to N)", "isotope": "14N", "quadrupole_coupling_size_MHz": 3.07, "highest_NQR_line_MHz": 2.93}, "N2": {"Vzz_1e21_V_per_m2": -9.63, "asymmetry": 0.48, "Vzz_axis": "at 50° to its shortest bond (to N)", "isotope": "14N", "quadrupole_coupling_size_MHz": 4.76, "highest_NQR_line_MHz": 4.14}, "N3": {"Vzz_1e21_V_per_m2": 5.28, "asymmetry": 0.86, "Vzz_axis": "at 78° to the line to its nearest atom, an H", "isotope": "14N", "quadrupole_coupling_size_MHz": 2.61, "highest_NQR_line_MHz": 2.52}, "N4": {"Vzz_1e21_V_per_m2": 5.31, "asymmetry": 0.83, "Vzz_axis": "at 78° to the line to its nearest atom, an H", "isotope": "14N", "quadrupole_coupling_size_MHz": 2.62, "highest_NQR_line_MHz": 2.51}, "N5": {"Vzz_1e21_V_per_m2": -9.56, "asymmetry": 0.48, "Vzz_axis": "at 50° to its shortest bond (to N)", "isotope": "14N", "quadrupole_coupling_size_MHz": 4.72, "highest_NQR_line_MHz": 4.11}, "N6": {"Vzz_1e21_V_per_m2": -6.14, "asymmetry": 0.84, "Vzz_axis": "at 67° to its shortest bond (to N)", "isotope": "14N", "quadrupole_coupling_size_MHz": 3.04, "highest_NQR_line_MHz": 2.92}, "H1": {"Vzz_1e21_V_per_m2": 2.93, "asymmetry": 0.06, "isotope": "2H", "quadrupole_coupling_size_MHz": 0.203, "highest_NQR_line_MHz": 0.155}, "H2": {"Vzz_1e21_V_per_m2": 2.91, "asymmetry": 0.07, "isotope": "2H", "quadrupole_coupling_size_MHz": 0.201, "highest_NQR_line_MHz": 0.154}, "H3": {"Vzz_1e21_V_per_m2": 2.84, "asymmetry": 0.05, "isotope": "2H", "quadrupole_coupling_size_MHz": 0.196, "highest_NQR_line_MHz": 0.15}, "H4": {"Vzz_1e21_V_per_m2": 2.9, "asymmetry": 0.07, "isotope": "2H", "quadrupole_coupling_size_MHz": 0.2, "highest_NQR_line_MHz": 0.154}, "H5": {"Vzz_1e21_V_per_m2": 2.52, "asymmetry": 0.18, "isotope": "2H", "quadrupole_coupling_size_MHz": 0.174, "highest_NQR_line_MHz": 0.139}, "H6": {"Vzz_1e21_V_per_m2": 2.83, "asymmetry": 0.06, "isotope": "2H", "quadrupole_coupling_size_MHz": 0.195, "highest_NQR_line_MHz": 0.149}, "H7": {"Vzz_1e21_V_per_m2": 2.88, "asymmetry": 0.06, "isotope": "2H", "quadrupole_coupling_size_MHz": 0.199, "highest_NQR_line_MHz": 0.152}, "H8": {"Vzz_1e21_V_per_m2": 2.53, "asymmetry": 0.17, "isotope": "2H", "quadrupole_coupling_size_MHz": 0.175, "highest_NQR_line_MHz": 0.139}, "H9": {"Vzz_1e21_V_per_m2": 2.87, "asymmetry": 0.06, "isotope": "2H", "quadrupole_coupling_size_MHz": 0.198, "highest_NQR_line_MHz": 0.152}, "H10": {"Vzz_1e21_V_per_m2": 2.88, "asymmetry": 0.06, "isotope": "2H", "quadrupole_coupling_size_MHz": 0.199, "highest_NQR_line_MHz": 0.152}}}, "ground_state": {"method": "r²SCAN+rVV10", "program": "dft", "energy_above_hull_meV_per_atom": 236, "magnetic_order": "none"}, "notes_on_the_results": {"notes": ["By Löwdin's projections, N1's p orbital along the axis of Vzz holds 1.53 electrons, and the two across it 1.17 each on average; N2's p orbital along the axis of Vzz holds 1.47 electrons, and the two across it 1.04 each on average; N5's p orbital along the axis of Vzz holds 1.48 electrons, and the two across it 1.04 each on average. These counts move charge from anions to cations, so they compare only between sites with like neighbours, and to about 0.03 electron. In our tests such counts followed large changes of a gradient, but not always those of about 10%.", "Where the asymmetry is near 1, Vzz's sign and axis say little."]}, "run_times": {"this_property": ["r²SCAN+rVV10 single point with electric field gradients (70 atoms, 48 k-points): 46 s on 16 vCPUs (AMD EPYC).", "r²SCAN+rVV10 single point (70 atoms, 48 k-points): 58 s on 16 vCPUs (AMD EPYC).", "Together these used 28 vCPU-minutes."]}}